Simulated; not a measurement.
{"material": "P4/mmm MnPt(001) on Im-3m Fe(100)", "family": "joints between two conductors", "design": {"substrate": "Fe", "film": "MnPt", "fit": 1}, "method": "One abrupt interface between two stoichiometric slabs in vacuum, at 0 K, with the film strained to the substrate. Indices are on the axes of each space group's standard setting. Each crystal was relaxed beforehand in r²SCAN+rVV10 in VASP. The learned potential PET-MAD ranked its faces and endings, and with D3 chose the arrangement, and but for magnetic metals and some other magnets set the film's thinning and inner displacements and each slab's far face, which DFT holds as they are. r²SCAN+rVV10 in our DFT code (PAW, 480 eV, dipole correction) relaxed up to 6 Å on each side of the interface, and the same atoms of each slab alone, for up to three pairs of endings. The values are those of the pair with the highest work of separation less the cost of its two cuts, which is the potential's less what the bare slabs gain in DFT. The potential has no spin, so for each of a magnet's other endings its best pair was relaxed in the same way, however far behind it ranked there. They're ranked against single points of the first search's leading pair on that build, whose relaxed bare substrate they use where they share it. In that ranking the cuts' costs are from the bare slabs' DFT energies. Any lead of under 0.4 J/m² then counts as a tie, as does one against a further pair that rests on the cost of a slab whose two faces are unlike.", "check_against_measurements": {"summary": "The works were compared with published values for 30 pairs. The 6 pairs of solid elements, whose values rest on estimated surface energies, were 0.27 J/m² off (root mean square), but the 24 of a metal on a carbide, nitride or boride, mostly measured as liquid drops and then raised by 28% (the median by which the solid metals' calculated surface energies exceed their liquids' measured surface tensions), were 1.3 J/m² too high on average, and their differences hardly beat predicting none (1.15 against 1.26 J/m²). The work functions of 41 faces, nearly all of elements, were 0.31 eV off, and 0.11 eV too low on average. Works between other compounds, and the distance, are unchecked. About a fifth of the library was added after this comparison: most of its magnets, ordered alloys and semimetals, every crystal of over 24 atoms, and those with Pr, Nd or a noble gas.", "properties": {"work of separation": {"bar": "missed, with an error in a change of 1.18 J/m², against a bar of 0.45 and 1.44 for predicting no change", "least_change_taken_as_resolved": "1.45 J/m²"}, "contact potential": {"bar": "missed, with an error in a change of 0.41 eV, against a bar of 0.30 and 0.82 for predicting no change", "least_change_taken_as_resolved": "0.45 eV"}}}, "warnings": ["r²SCAN often makes a magnetic metal's moments too large, as it may MnPt's.", "Only one relative direction of the two magnets' spins was tried.", "Nothing tests how far the two crystals would react in time, or whether this interface could be grown. Other faces, endings or oxygen contents can give very different values."], "caution": "Some of these results are doubtful; see the notes after them.", "substrate": {"formula": "Fe", "space_group": "Im-3m", "lattice_lengths_A": [2.855, 2.855, 2.855], "face": "(100)", "cells_in_the_ending": 1, "outer_planes_before_relaxing": "Fe, Fe at 1.4 Å, Fe at 2.9 Å", "bare_work_function_eV": 3.8}, "film": {"formula": "MnPt", "space_group": "P4/mmm", "lattice_lengths_A": [2.826, 2.826, 3.649], "face": "(001)", "cells_in_the_ending": 1, "outer_planes_before_relaxing": "Pt₂, Mn₂ at 1.8 Å", "on_the_relaxed_bare_face": "each element's outermost atom lies at a depth of 0.0 Å for Pt and 1.6 Å for Mn", "note": "The lattice lengths are the unstrained crystal's, and the bare levels the strained film's.", "bare_work_function_eV": 5.16}, "fit": "1 cell of MnPt(001) on 2 of Fe(100), with [1-10] along [01-1], in 16.3 Å² and 34 atoms; the film is strained by +1.0% and +1.0% in the plane and −1.1% along its normal", "values": {"work_of_separation_J_per_m2": 5.2, "shortest_distance_across_A": 2.62, "contact_potential_eV": 1.36}, "standard_errors": {}, "definitions": {"work_of_separation_J_per_m2": "The energy to part the interface into two relaxed slabs, with the film still strained.", "shortest_distance_across_A": "The shortest distance between an atom of the substrate and one of the film.", "contact_potential_eV": "The film's work function less the substrate's, on the bare faces that join."}, "search": ["the learned potential PET-MAD, with D3's dispersion, relaxed 32 placings of 2 pairs of endings, and has a work of separation of 6.07 J/m² for this one", "MnPt ends, before relaxing and in one cell of its face, in Pt₂, Mn₂ at 1.8 Å", "the potential has no spin, and was given Cr in place of Fe and V in place of Mn", "in the search, ferromagnetic Fe kept its bulk's structure throughout", "in the search, magnetic MnPt kept its bulk's structure throughout"], "other_endings": ["in the same functional, on the earlier build, with MnPt ending in Mn₂, Pt₂ at 1.8 Å, which ranks 1.54 J/m² behind: contact potential +0.59 eV and work of separation 3.82 J/m², with a bare work function of 4.40 eV for MnPt and Mn–Fe nearest across (its joined cell's furthest atom, of Fe, moved 0.11 Å)"], "bonding": "shortest distance across 2.62 Å (Pt–Fe, the film's atom first); contacts within 1.17 times their covalent radii and 0.7 Å of both atoms' shortest: Pt–Fe 61.3 per nm² at 2.62–3.11 Å", "magnetism": ["bulk MnPt is antiferromagnetic, with 4.0 µB on Mn, which came lowest from 6 collinear starts in VASP's r²SCAN before it was relaxed, by 72 meV for each magnetic atom; longer and non-collinear orders weren't tried, and the real crystal's may differ", "in our DFT code, by Hirshfeld's partition and not in VASP's spheres, its magnetic atoms nearest the interface have 3.9 to 4.0 µB on Mn, against 3.9 µB on Mn at the bare face; inside the slab they have 4.0 µB on Mn", "MnPt's cells are counted as magnetic ones, and its slab's moments needn't cancel", "with spins started as in the bulk, the joined cell has 49.7 µB, and its parts 49.8"], "moments_of_the_structures_atoms_bohr_magnetons": [3.26, 2.6, 2.63, 2.61, 2.62, 2.63, 2.66, 2.62, 3.01, 3.26, 2.6, 2.65, 2.61, 2.59, 2.63, 2.63, 2.62, 3.0, 4.36, -4.34, 0.0, 0.0, 3.96, -3.95, 0.0, 0.0, 3.96, -3.96, -0.0, -0.0, 3.92, -3.98, 0.22, 0.22], "structure": {"cell_A": [[2.855, 2.855, 0.0], [-2.855, 2.855, 0.0], [0.0, 0.0, 40.32]], "symbols": "Fe Fe Fe Fe Fe Fe Fe Fe Fe Fe Fe Fe Fe Fe Fe Fe Fe Fe Mn Mn Pt Pt Mn Mn Pt Pt Mn Mn Pt Pt Mn Mn Pt Pt", "substrate_atoms": 18, "positions_from_the_learned_potential_A": [[0.0, 0.0, 7.25], [1.43, 1.43, 8.68], [0.0, 0.0, 10.11], [1.43, 1.43, 11.54], [0.0, 0.0, 12.96], [1.43, 1.43, 14.39], [0.0, 0.0, 15.82], [1.43, 1.43, 17.25], [0.0, 0.0, 18.67], [0.0, 2.86, 7.25], [-1.43, 1.43, 8.68], [0.0, 2.86, 10.11], [-1.43, 1.43, 11.54], [0.0, 2.86, 12.96], [-1.43, 1.43, 14.39], [0.0, 2.86, 15.82], [-1.43, 1.43, 17.25], [0.0, 2.86, 18.67], [2.85, 2.86, 33.07], [-0.0, 2.86, 33.07], [1.43, 4.28, 31.26], [1.43, 1.43, 31.26], [2.85, 2.86, 29.46], [-0.0, 2.86, 29.46], [1.43, 4.28, 27.66], [1.43, 1.43, 27.66], [2.85, 2.86, 25.85], [-0.0, 2.86, 25.85], [1.43, 4.28, 24.05], [1.43, 1.43, 24.05], [2.85, 2.86, 22.24], [-0.0, 2.86, 22.24], [1.43, 4.28, 20.44], [1.43, 1.43, 20.44]], "relaxed_positions_A": [[0.0, 0.0, 7.25], [1.43, 1.43, 8.68], [0.0, 0.0, 10.11], [1.43, 1.43, 11.54], [0.0, 0.0, 12.96], [1.43, 1.43, 14.39], [-0.0, 0.0, 15.83], [1.43, 1.43, 17.26], [-0.0, 0.0, 18.7], [0.0, 2.86, 7.25], [-1.43, 1.43, 8.68], [0.0, 2.86, 10.11], [-1.43, 1.43, 11.54], [0.0, 2.86, 12.96], [-1.43, 1.43, 14.39], [-0.0, 2.86, 15.84], [-1.43, 1.43, 17.26], [-0.0, 2.86, 18.7], [2.85, 2.86, 33.04], [-0.0, 2.86, 33.04], [1.42, 4.28, 31.24], [1.42, 1.43, 31.24], [2.85, 2.86, 29.43], [-0.0, 2.86, 29.43], [1.42, 4.28, 27.63], [1.42, 1.43, 27.63], [2.85, 2.86, 25.83], [-0.0, 2.86, 25.83], [1.42, 4.28, 24.03], [1.42, 1.43, 24.03], [2.85, 2.86, 22.2], [-0.0, 2.86, 22.2], [1.43, 4.28, 20.37], [1.43, 1.43, 20.37]], "largest_force_eV_per_A": 0.04}, "notes_on_the_results": {"warnings": ["The comparison with measurements was made on an earlier build than this pair's runs, and wasn't repeated on theirs."]}, "run_times": ["structure search with the learned potential PET-MAD and D3 (34 atoms): 91 s on 16 vCPUs (AMD EPYC).", "r²SCAN+rVV10 relaxation of a slab in our DFT code, 3 runs (16 to 34 atoms): 62 to 140 s each on 16 vCPUs (AMD EPYC, Intel Xeon).", "r²SCAN+rVV10 single point of a slab in our DFT code, 3 runs (16 to 34 atoms): 15 to 292 s each on 16 vCPUs (AMD EPYC, Intel Xeon).", "r²SCAN+rVV10 single point of a slab, with spin, in our DFT code, 2 runs (34 atoms): 371 to 531 s each on 16 vCPUs (Intel Xeon).", "r²SCAN+rVV10 single point of a slab, with spin, in our DFT code, 3 runs (16 to 18 atoms): 74 to 160 s each on 8 vCPUs (Intel Xeon).", "r²SCAN+rVV10 relaxation of a slab in our DFT code (34 atoms): 172 s on 16 vCPUs (Intel Xeon).", "r²SCAN+rVV10 relaxation of a slab in our DFT code (16 atoms): 105 s on 8 vCPUs (Intel Xeon).", "energies of bare slabs, with their faces cut and relaxed, in the learned potential PET-MAD with D3 (16 atoms): 17 s on 4 vCPUs (AMD EPYC)."]}